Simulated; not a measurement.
{"formula": "NdTe2Se", "space_group": "Cmcm", "property": "electric field gradients and quadrupole couplings", "method": {"name": "r²SCAN+rVV10", "program": "our DFT code", "known_error": "In our tests on 74 crystals, 83 quadrupole couplings of various elements lay typically 10% from the measured ones, and within 25% four times in five, though small ones can be far off."}, "notes": ["The gradients are for atoms at rest. Vzz is the tensor's principal value of largest size. A site's number counts its element's sites in the structure's order.", "Spin–orbit coupling is left out, which can move the gradients at and beside Te. In our tests it moved some heavy elements' by next to nothing, and Bi's in Bi₂Se₃ by over half.", "In our tests on five metals of lanthanides with 4f in the core, each relaxed in both codes, our DFT code's and VASP's gradients at atoms other than the lanthanide and Pt differed by up to a quarter, and small ones and their asymmetries by more.", "The remaining notes are on the crystal's structure and ground state.", "Nd is calculated as trivalent, with its 4f electrons held in the core, so their moment and levels are left out. Its PAW file is pslibrary's, regenerated with an added f projector that was set by agreement with VASP.", "The ground state's values with spin–orbit coupling are our DFT code's without it, plus the changes that VASP finds in r²SCAN, since our DFT code can't add it with our PAW files that hold 4f electrons in the core."], "caution": "Some of these results are doubtful; see the notes after them.", "values": {"sites": {"Nd": {"Vzz_1e21_V_per_m2": null}, "Te1": {"Vzz_1e21_V_per_m2": -57.7, "asymmetry": 0.12}, "Te2": {"Vzz_1e21_V_per_m2": -58.6, "asymmetry": 0.0}, "Se": {"Vzz_1e21_V_per_m2": -7.4, "asymmetry": 0.16, "Vzz_axis": "along b (towards a neighbouring Nd)"}}}, "structure": {"cell": {"a": 4.235, "b": 25.397, "c": 4.321}, "sites": [["Nd", "4c", 0, 0.1777, 0.25], ["Te", "4c", 0, 0.5738, 0.25], ["Te", "4c", 0, 0.9261, 0.25], ["Se", "4c", 0, 0.2953, 0.25]], "relaxed_in": "r²SCAN+rVV10", "starting_structure": "a calculated one from the Materials Project"}, "ground_state": {"method": "r²SCAN+rVV10", "program": "our DFT code", "energy_above_hull_meV_per_atom": 5, "magnetic_order_without_4f_moments": "none"}, "notes_on_the_results": {"notes": ["In 10²¹ V/m², Vzz comes out as −2.32 (asymmetry 0.06) at Nd. That isn't given as a value, since the 4f electrons are frozen as a round shell, which leaves out their own gradient.", "By Löwdin's projections, Se's p orbital along the axis of Vzz holds 1.62 electrons, and the two across it 1.56 each on average. These counts move charge from anions to cations, so they compare only between sites with like neighbours, and to about 0.03 electron. In our tests an imbalance of under 0.2 electron followed the gradient poorly.", "At Te1 and Te2, a coarser mesh of k-points may change the gradient by up to a quarter, or by 0.04 × 10²¹ V/m² where it is small.", "The remaining notes are on the crystal's structure and ground state.", "The crystal lies 5 meV per atom above another structure of this formula, one from the Materials Project in space group Cmcm too, with much the same sites.", "The lower structure of this formula is probably the crystal itself, calculated on other k-points, so the energy above the hull may be only their error."]}, "run_times": {"this_property": ["Our DFT code, r²SCAN+rVV10 single point with electric field gradients, 2 runs (8 atoms): 14 s (810 k-points) and 21 s (1,760 k-points) on 16 vCPUs (AMD EPYC).", "Our DFT code, r²SCAN+rVV10 single point (8 atoms, 480 k-points): 14 s on 16 vCPUs (AMD EPYC).", "Together these used 13 vCPU-minutes."]}}